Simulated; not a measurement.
{"formula": "BaSrAs2", "space_group": "P-62m", "property": "surface energy and band edges", "of": {"face": "(1 1 -2 0)", "terminations": ["half a plane of Sr, with 2 Ba at 1.10 Å beneath it as cut", "half a plane of Sr, with 2 Sr at 0.30 Å beneath it as cut"]}, "method": {"name": "r²SCAN+rVV10 on a slab, with HSE06 for the band edges that are marked so", "program": "dft", "known_error": "In our tests on ten faces, ionisation energies were on average 0.4 eV off in HSE06 and 0.8 in r²SCAN, and up to 1.1 and 1.7 too low (MgO), and seven faces' affinities 0.3 and 0.4 eV off on average, and up to 0.9 and 1.2; the surface energy is untested."}, "notes": ["The band edges given are the crystal's own.", "The surface stress is rough: in our test on one face of a metal, it went from 0.8 to 1.9 N/m with the mesh and the thickness.", "The cut leaves half of one plane on each side, and a face that ends in a whole plane can have very different values.", "The cut breaks 7.4 Sr–As (3.18 to 3.26 Å) and 6.4 Ba–As (3.29 to 3.35 Å) bonds per nm², for the two new faces together.", "The slab's two sides differ, so its energy and stress are their means, and any pair of numbers is in the order of the terminations.", "The slab is bare and stoichiometric. A learned potential (PET-OMat) chose its cut and starting positions, from which r²SCAN+rVV10 relaxed it, with its middle held. A reconstruction may have been missed."], "caution": "Some of these results are doubtful; see the notes after them.", "values": {"mean_surface_energy_J_per_m2": 0.84, "ionisation_energy_eV": [2.71, 2.65], "electron_affinity_eV": [2.15, 2.09], "ionisation_energy_hse06_eV": [2.82, 2.8], "electron_affinity_hse06_eV": [1.91, 1.88], "work_function_eV": [2.39, 2.32], "mean_tensile_surface_stress_averaged_over_directions_N_per_m": 0.4, "outer_atoms_move_out_from_slab_middle_A": [{"Sr": -0.19}, {"Sr": -0.32}]}, "structure": {"cell": {"a": 8.446, "c": 6.439}, "sites": [["Ba", "3f", 0.3595, 0, 0], ["Sr", "3g", 0.6901, 0, 0.5], ["As", "2e", 0, 0, 0.1976], ["As", "4h", "1/3", "2/3", 0.3052]], "relaxed_in": "r²SCAN+rVV10", "starting_structure": "a calculated one from the Open Quantum Materials Database", "slab": {"atoms": 120, "thickness_A": 21.1, "surface_cell": {"a": 12.88, "b": 14.63, "gamma": 90.0}}}, "ground_state": {"method": "r²SCAN+rVV10", "program": "dft", "energy_above_hull_meV_per_atom": 3, "magnetic_order": "none"}, "notes_on_the_results": {"notes": ["The slab has no gap, because its faces have states of their own or charge passes between them. Moments or a larger reconstruction could open a gap and lower the energy.", "HSE06 was run on a mesh that is coarse for a slab with no gap, so its band edges are less sure.", "Another cut of this face gives 0.72 J/m², as the mean of its two sides.", "The remaining notes are on the crystal's structure and ground state.", "At its size, the gap in r²SCAN+rVV10 is typically 20 to 40% too narrow, by our tests, and can be under half the real one."]}, "run_times": {"this_property": ["The learned potential PET-OMat, first guess at the structure, which DFT may not use (12 atoms): 9 s on 4 vCPUs (AMD EPYC).", "The learned potential PET-OMat, screening and relaxations of candidate slabs, 3 runs (at most 128 atoms): from 48 s (1 face) to 5.3 min (12 faces) on 16 vCPUs (AMD EPYC), summing to 7.1 min.", "r²SCAN+rVV10 single point, 25 runs: from 18 s (36 atoms, 6 k-points, cell with vacuum) to 14 min (120 atoms, 24 k-points, cell with vacuum) on 16 vCPUs (AMD EPYC), summing to 69 min.", "r²SCAN+rVV10 single point, 5 runs: from 27 s (24 atoms, 6 k-points, cell with vacuum) to 60 s (24 atoms, 48 k-points) on 4 vCPUs (AMD EPYC), summing to 3.3 min.", "r²SCAN+rVV10 relaxation in a fixed cell, 12 runs (cell with vacuum): from 32 s (24 atoms, 12 k-points, 6 steps) to 7.7 min (72 atoms, 6 k-points, 11 steps) on 16 vCPUs (AMD EPYC), summing to 34 min.", "r²SCAN+rVV10 single point with band energies, 3 runs (cell with vacuum): from 61 s (36 atoms, 20 k-points, bands at 16 k-points) to 12 min (120 atoms, 6 k-points, bands at 14 k-points) on 16 vCPUs (AMD EPYC), summing to 15 min.", "r²SCAN+rVV10 single point with band energies (12 atoms, 80 k-points, bands at 1 k-point): 19 s on 4 vCPUs (AMD EPYC).", "HSE06 single point with band energies (12 atoms, 80 k-points, bands at 2 k-points): 58 s on 16 vCPUs (AMD EPYC).", "HSE06 single point, 5 runs (cell with vacuum): from 63 s (24 atoms, 6 k-points) to 10 min (72 atoms, 4 k-points) on 16 vCPUs (AMD EPYC), summing to 27 min.", "Together these used 41 vCPU-hours.", "These runs were for 5 cuts of its faces together."]}}